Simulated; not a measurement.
{"material": "amorphous Zr₄₃Ta₃₇Hf₁₃Si₇ oxide", "nominal_atomic_percent": {"Hf": 4.08, "O": 68.6, "Si": 2.2, "Ta": 11.62, "Zr": 13.5}, "how_its_cells_were_made": "The learned potential PET-MAD-S 1.6 cooled 6 melts of about 102 atoms (starting temperature 4200 to 4500 K) at 93 to 99 K/ps, with its pressure corrected to DFT's, to 45% of their starting temperature, and then to 300 K in a few ps. VASP, in r²SCAN+rVV10 without spin, then relaxed each glass's atoms and volume at 0 K. Springs kept the hot anions from pairing. So fast a quench leaves more disorder than a real glass has, and the composition may really crystallise or unmix.", "cells": 6, "density": {"method": "The volume that VASP's r²SCAN+rVV10 gave after the learned potential's quench.", "known_error": "It was 4% from the measured density (root mean square) in 45 oxide glasses and dense films.", "g_per_cm3": 6.67}, "thermal_conductivity": {"method": "Calculated by the harmonic theory of Allen and Feldman, in r²SCAN+rVV10 without spin, by our plane-wave PAW DFT code. That relaxed each cell's atoms again at its volume, to 0.003 eV/Å, and found its force constants by perturbation theory, at 500 eV and Γ. They were interpolated to 4×4×4 wavevectors, with the long-ranged forces of the Born charges. A mode's diffusivity sums its couplings to the others by the heat flux, and we gave that sum's delta function a Gaussian's standard deviation of 1.1 meV, which is four spacings of the lower half of the modes. The modes have Bose–Einstein statistics, and the structure is frozen at every temperature. Anharmonicity, the long free paths of sound waves, any electrons' heat and a film's interfaces are left out.", "known_error": "It usually reads low, and it failed its check on films. For about 55 bulk oxide glasses at room temperature, it gave a median 0.8 of the measured value, and 0.65 to 1.1 for eight in ten. About a quarter of those were measured as diffusivities, which we multiplied by our own heat capacities. For 19 oxide and nitride films the median was 0.8 too, but that range was 0.5 to 1.6, and it predicted the changes between one laboratory's films no better than assuming none. In–Zn and In–Ga–Zn oxides read 0.45 to 0.75, and no oxide of Hf or Zr could be checked. Other temperatures are nearly unchecked, and the cold values can be much lower still, as Si₃N₄'s was at 100 K.", "numerical_tests": "In tests on three to fourteen oxide cells each, other k-points, a higher cutoff or HSE06 moved the value at 300 K by under 2%. Twice the atoms moved Al₂O₃'s by 2%, and SiO₂'s by −1 ± 8%. VASP's force constants, with our own sum, agreed within 3% in two cells.", "at_300_k_w_per_m_k": 0.805, "its_standard_error_over_the_cells": 0.009, "by_cell_at_300_k_w_per_m_k": {"1": 0.823, "2": 0.809, "3": 0.784, "4": 0.807, "5": 0.774, "6": 0.831}, "thermal_diffusivity_at_300_k_mm2_per_s": 0.343, "by_temperature_w_per_m_k": {"100 K": 0.397, "150 K": 0.55, "200 K": 0.663, "250 K": 0.745, "300 K": 0.805, "400 K": 0.882, "500 K": 0.926, "600 K": 0.953}}, "minimum_thermal_conductivity": {"method": "Cahill and Pohl's formula, for comparison, with the speeds of sound from Voigt's averages of VASP's r²SCAN+rVV10 elastic constants. For those a learned potential proposed how the ions follow a strain.", "known_error": "For about 75 oxides and nitrides, the value at 300 K was a median 1.0 times the measured one, and 0.7 to 1.6 for eight in ten. Such cells' Young's moduli average about a fifth under the measured ones, so the speeds are probably a tenth low.", "longitudinal_and_transverse_speeds_km_per_s": [4.9, 2.61], "at_300_k_w_per_m_k": 0.91, "at_high_temperature_w_per_m_k": 1.0}, "thermodynamics": {"method": "Our harmonic sums over the same r²SCAN+rVV10 modes of our DFT code, at constant volume.", "known_error": "They weren't checked against measurements. They leave out anharmonicity, expansion, the glass transition and the configurational entropy.", "heat_capacity_j_per_g_k": {"100 K": 0.145, "150 K": 0.219, "200 K": 0.276, "250 K": 0.319, "300 K": 0.352, "400 K": 0.394, "500 K": 0.419, "600 K": 0.435}, "vibrational_entropy_at_300_k_j_per_k_and_mole_of_atoms": 19.4, "zero_point_energy_mev_per_atom": 71.8}, "vibrations": {"method": "Our sums over the same harmonic r²SCAN+rVV10 modes and Allen–Feldman diffusivities of our DFT code, with the cells pooled. A participation ratio is 1 where all atoms share a mode's energy equally.", "known_error": "They weren't checked against measurements. In four cells of various glasses, VASP's wavenumbers agreed within about 5 cm⁻¹ (root mean square). So small a cell describes the lowest band poorly, and overstates a localised mode's participation ratio.", "columns": ["per cent of the modes", "their mean diffusivity in mm²/s", "per cent of the conductivity at 300 K", "their mean participation ratio at Γ", "per cent of the infrared intensity at Γ, by the Born charges of every cell"], "by_wavenumber_per_cm": {"0 to 100": [8.9, 0.56, 19.6, 0.24, 0.7], "100 to 200": [17.7, 0.385, 25.7, 0.34, 4.0], "200 to 300": [17.1, 0.326, 19.6, 0.41, 15.5], "300 to 400": [14.1, 0.286, 12.7, 0.37, 17.7], "400 to 500": [12.6, 0.257, 8.8, 0.31, 18.4], "500 to 600": [9.7, 0.256, 5.7, 0.24, 17.5], "600 to 700": [7.5, 0.3, 4.2, 0.24, 9.9], "700 to 800": [5.0, 0.318, 2.4, 0.23, 6.8], "800 to 900": [4.3, 0.224, 1.1, 0.14, 4.8], "900 to 1000": [2.4, 0.119, 0.3, 0.07, 3.2], "1000 to 1100": [0.7, 0.076, 0.0, 0.04, 1.4]}}, "dielectric_response": {"method": "Perturbation theory in r²SCAN+rVV10 by our DFT code, on a shifted 2×2×2 mesh, with the ions' part from the harmonic modes at Γ. One soft mode can dominate that part in a cell, so these are medians over every cell.", "known_error": "These weren't themselves checked against measurements. In 356 oxide cells both constants were a median 2% above those of a method in VASP, whose static constant erred by about 25% against measured oxides. That one was 1.6 to 1.8 times too high for five of nine films with much La or Zr, and only 0.4 to 0.6 of the four highest measured constants, those of Nb₂O₅, SrTa₂O₆, LaLuO₃ and a bismuth borate.", "electronic_dielectric_constant": 4.3, "static_dielectric_constant": 20.0, "mean_born_charges_e": {"Hf": 5.16, "O": -2.47, "Si": 3.67, "Ta": 5.85, "Zr": 5.28}}, "run_times": ["r²SCAN+rVV10 relaxation, perturbation theory with a field and Allen–Feldman sums in our DFT code, 6 runs (102 atoms): 541 to 701 s each on 16 vCPUs (AMD EPYC)."]}